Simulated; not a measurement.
{"formula": "Cu10Te4S13", "space_group": "Cm", "property": "relaxed structure and formation energy", "method": {"name": "r²SCAN", "program": "dft", "known_error": "On compounds other than oxides and halides in our tests, it missed measured formation enthalpies by 0.06 eV per atom and volumes by 1.6% on average. Its competing phases and elements may have used any of our builds. Put on one zero, their energies agreed within 0.13 meV per atom in nine of ten, but about one magnetic run in fifty ended in another state."}, "notes": ["A learned potential took the relaxation's first steps, and DFT finished it. No distortion of lower symmetry was looked for, except any that an order of spins or orbitals brings, so the crystal may be unstable against one.", "The values with spin–orbit coupling rest on a further run, with no atom moved. All the others leave it out.", "The hull is built from a list of measured and predicted phases of these elements, in the same method. Most of those were relaxed by a learned potential and then loosely by DFT, which in a few left the potential's cell as it was.", "In our tests the cohesive energies of 22 transition metals missed by 0.4 eV per atom on average, and a compound carries its elements' errors in proportion.", "A label such as Cu1 counts that element's sites, in the structure's order.", "The formation energy is relative to fcc Cu, trigonal Te and orthorhombic S₈.", "Our list of phases has no other structure of this formula, so none was compared.", "r²SCAN puts Cu's and Ag's filled d levels too high, so such a compound's gap is typically 0.6 to 1.1 eV too narrow, and can close."], "caution": "Some of these results are doubtful; see the notes after them.", "values": {"formation_energy_eV_per_atom": -0.198, "energy_above_hull_meV_per_atom": 19, "cohesive_energy_eV_per_atom": 3.4, "band_gap_eV": 0.57, "gap_is_direct": false, "least_direct_gap_eV": 0.86, "density_g_per_cm3": 4.76, "volume_Å3_per_atom": 20.17, "magnetic_order": "none", "formation_energy_with_spin_orbit_eV_per_atom": -0.194, "band_gap_with_spin_orbit_eV": 0.55, "least_direct_gap_with_spin_orbit_eV": 0.81, "dimensions_of_bonding": 3, "is_polar": true, "nearest_neighbours_Å": {"Cu–S": 2.21, "Te–S": 2.37}, "neighbours": {"Cu1 and Cu5": "3 S at 2.21 to 2.23 Å [distorted CuS₃ trigonal plane]", "Cu2": "3 S at 2.22 Å, 2 Cu at 3.24 Å and 1 Te at 3.39 Å [CuS₃Te, with angles of 89, 96, 97 and 131°; 1 more Te at 3.54 Å]", "Cu3, Cu4 and Cu6": "4 S at 2.28 to 2.33 Å [CuS₄ tetrahedron, angles 104 to 117°]", "Te1": "3 S at 2.45 Å and 1 Cu at 3.39 Å", "Te2 and Te3": "3 S at 2.37 to 2.47 Å [TeS₃ trigonal pyramid]", "S1": "4 Cu (2 at 2.21 and 2 at 2.22 Å)", "S2, S3, S4, S6 and S8": "3 Cu at 2.22 to 2.33 Å and 1 Te at 2.45 to 2.47 Å", "S5 and S7": "2 Cu at 2.28 to 2.30 Å and 1 Te at 2.37 to 2.38 Å"}, "shortest_distances_of_other_pairs_Å": {"Cu–Cu": 3.2}, "lowest_mixture_of_other_formulas": [{"formula": "CuS", "space_group": "R-3m", "share_of_atoms": 0.741, "formation_energy_eV_per_atom": -0.293, "structure_is_from": "our own calculations"}, {"formula": "Te", "share_of_atoms": 0.148}, {"formula": "S", "share_of_atoms": 0.111}], "energy_above_that_mixture_meV_per_atom": 19}, "structure": {"cell": {"a": 10.142, "b": 14.619, "c": 8.914, "beta": 124.49}, "sites": [["Cu", "2a", 0, 0, 0], ["Cu", "2a", 0.4311, 0, 0.9897], ["Cu", "4b", 0.0952, 0.3742, 0.7456], ["Cu", "4b", 0.2147, 0.2545, 0.4976], ["Cu", "4b", 0.3305, 0.1098, 0.2265], ["Cu", "4b", 0.3356, 0.3747, 0.2451], ["Te", "2a", 0.2112, 0, 0.5283], ["Te", "2a", 0.6991, 0, 0.4696], ["Te", "4b", 0.4698, 0.2646, 0.9831], ["S", "2a", 0.2286, 0, 0.02], ["S", "2a", 0.7419, 0, 0.7711], ["S", "2a", 0.9631, 0, 0.2229], ["S", "4b", 0.0781, 0.3867, 0.9921], ["S", "4b", 0.1995, 0.2363, 0.7438], ["S", "4b", 0.3419, 0.1263, 0.4807], ["S", "4b", 0.3693, 0.3747, 0.5203], ["S", "4b", 0.453, 0.2401, 0.2453]], "relaxed_in": "r²SCAN", "before_relaxation": {"source": "a calculated one from the Open Quantum Materials Database", "space_group": "Cm", "cell": {"a": 10.181, "b": 14.729, "c": 8.985, "beta": 124.47}, "sites": [["Cu", "2a", 0, 0, 0], ["Cu", "2a", 0.4319, 0, 0.9911], ["Cu", "4b", 0.0955, 0.3745, 0.7441], ["Cu", "4b", 0.2137, 0.2555, 0.4959], ["Cu", "4b", 0.3306, 0.1095, 0.2262], ["Cu", "4b", 0.3332, 0.3745, 0.2427], ["Te", "2a", 0.21, 0, 0.5239], ["Te", "2a", 0.6992, 0, 0.4683], ["Te", "4b", 0.4672, 0.264, 0.9806], ["S", "2a", 0.2293, 0, 0.0212], ["S", "2a", 0.7422, 0, 0.7699], ["S", "2a", 0.9608, 0, 0.2207], ["S", "4b", 0.0766, 0.3867, 0.9888], ["S", "4b", 0.1966, 0.2365, 0.7395], ["S", "4b", 0.341, 0.1269, 0.4794], ["S", "4b", 0.3693, 0.3745, 0.5177], ["S", "4b", 0.4514, 0.2401, 0.2433]]}}, "notes_on_the_results": {"notes": ["With a gap as narrow as this crystal's, r²SCAN can put the wrong valley lowest, as it does in Ge.", "Through their 3 S, Cu1, Cu2 and Cu5 each share corners with 7 Cu (Cu–S–Cu 92 to 170°) and 2 Te. Through their 4 S, Cu3 and Cu6 each share corners with 7 Cu (Cu–S–Cu 101 to 118°) and 4 Te. Through its 4 S, Cu4 shares corners with 6 Cu (Cu–S–Cu 101 to 116°) and 4 Te. Through its 3 S, Te1 shares corners with 9 Cu. Through its 3 S, Te2 shares corners with 7 Cu. Through its 3 S, Te3 shares corners with 8 Cu.", "The CuS in the mixture lies 8 meV per atom below a measured form, which is in space group P6_3/mmc (COD 9009723).", "No moments survive from a start with parallel spins.", "The band gap is indirect, from Γ to the zone-boundary point k = (0, 1, 0.5). The least direct gap lies at a point near k = (0.61, 0.06, −0.28). Here k is in the reciprocal axes of the conventional cell."]}, "run_times": {"relaxation_and_ground_state": ["The learned potential PET-MAD, first guess at the structure, which DFT may not use (27 atoms): 11 s on 4 vCPUs (AMD EPYC).", "r²SCAN single point, 3 runs (27 atoms): from 26 s (3×3×3 k-mesh, spin-polarised) to 46 s (128 k-points) on 16 vCPUs (AMD EPYC), summing to 99 s.", "r²SCAN single point (27 atoms, 3×3×3 k-mesh): 28 s on 4 vCPUs (AMD EPYC).", "r²SCAN relaxation (27 atoms, 36 k-points, 6 steps): 43 s on 16 vCPUs (AMD EPYC).", "r²SCAN single point with band energies, 3 runs (27 atoms, 45 k-points): from 22 s (bands at 10 k-points) to 45 s (bands at 68 k-points) on 16 vCPUs (AMD EPYC), summing to 1.7 min.", "r²SCAN+SOC single point with band energies (27 atoms, 3×3×3 k-mesh, bands at 13 k-points): 61 s on 16 vCPUs (AMD EPYC).", "Together these used 84 vCPU-minutes."]}}